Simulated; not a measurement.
{"series": "CHCHCHCHCC* + O* → CCHCHCHCC* + OH*, on the clean faces of conductors", "what_changes": "the face", "about": "These values are gathered from the members' own records, and the series may have further members that aren't given here. A pair of members is compared in the methods that have both. The methods disagree on it if two put it in opposite orders, each by more than any stated margin, and it's otherwise too close to tell if one is within that margin. Signs are counted likewise. A percentage is null where the mean size is within the margin. Agreement between methods doesn't show that they're right.", "quantities": [{"quantity": "the reaction's energy, in eV", "methods_and_checks": ["Plane-wave PAW DFT. rev-vdW-DF2 made the structures and vibrations, from starts that learned potentials proposed, and r²SCAN+rVV10, optB88-vdW and RPBE are single points on those structures. optB88-vdW is close kin to rev-vdW-DF2, so their agreement shows little, and RPBE has no dispersion, so it binds large fragments too weakly. A star marks what is adsorbed. Each fragment is alone in its cell on a clean face, where a film that grows is crowded and rough. Energies are electronic, with no zero-point energy unless they say so. Against 9 binding energies of H, O and small molecules on Ru, Rh and Ir, derived from measurements, the mean absolute error was 0.33 eV (29% of the mean size) in rev-vdW-DF2, 0.49 (43%) in r²SCAN+rVV10, 0.33 (29%) in optB88-vdW and 0.29 (25%) in RPBE. In rev-vdW-DF2, all of them were too strong. RPBE's error is mostly that of NH₃ and two alkanes, which it binds too weakly or not at all. In rev-vdW-DF2, 7 differences between them of over 0.2 eV (0.61 on average) were 25% off, and 100% had the right sign. So rev-vdW-DF2 missed our pass mark (0.2 eV and 25%, with differences under 50% off and 85% right in sign). Trends between faces are barely tested. No measured case had a halogen, a precursor or a large ligand, or was on Mo or a compound."], "members": [{"member": "Cu(111)", "rev-vdW-DF2": -0.41, "r²SCAN+rVV10": -0.42, "optB88-vdW": -0.38, "RPBE": -0.45}, {"member": "Mo(111)", "rev-vdW-DF2": -0.03, "r²SCAN+rVV10": -0.01, "optB88-vdW": 0.04, "RPBE": -0.12}, {"member": "Rh(100)", "rev-vdW-DF2": -0.13, "r²SCAN+rVV10": -0.07, "optB88-vdW": -0.13, "RPBE": -0.41}], "agreement": {"margin": 0.05, "all methods but RPBE": {"on_each_member's_sign": {"agree": 2, "disagree": 0, "too_close_to_tell": 1}, "on_each_pair's_order": {"agree": 3, "disagree": 0}}, "all methods": {"on_each_member's_sign": {"agree": 2, "disagree": 0, "too_close_to_tell": 1}, "on_each_pair's_order": {"agree": 2, "disagree": 0, "too_close_to_tell": 1}}, "r²SCAN+rVV10 against rev-vdW-DF2": {"on_each_member's_sign": {"agree": 2, "disagree": 0, "too_close_to_tell": 1}, "on_each_pair's_order": {"agree": 3, "disagree": 0}, "mean_difference": 0.0233, "mean_absolute_difference_as_percent_of_the_mean_size": 15.8, "mean_absolute_difference_in_changes_between_members_as_percent_of_their_mean_size": 18.4}, "optB88-vdW against rev-vdW-DF2": {"on_each_member's_sign": {"agree": 2, "disagree": 0, "too_close_to_tell": 1}, "on_each_pair's_order": {"agree": 3, "disagree": 0}, "mean_difference": 0.0333, "mean_absolute_difference_as_percent_of_the_mean_size": 17.5, "mean_absolute_difference_in_changes_between_members_as_percent_of_their_mean_size": 18.4}, "RPBE against rev-vdW-DF2": {"on_each_member's_sign": {"agree": 2, "disagree": 0, "too_close_to_tell": 1}, "on_each_pair's_order": {"agree": 2, "disagree": 0, "too_close_to_tell": 1}, "mean_difference": -0.137, "mean_absolute_difference_as_percent_of_the_mean_size": 71.9, "mean_absolute_difference_in_changes_between_members_as_percent_of_their_mean_size": 63.2}}}, {"quantity": "the barrier, as the rise from the reactants to the highest of them, the top and the products, in eV", "methods_and_checks": ["Plane-wave PAW DFT. rev-vdW-DF2 made the structures and vibrations, from starts that learned potentials proposed, and r²SCAN+rVV10, optB88-vdW and RPBE are single points on those structures. optB88-vdW is close kin to rev-vdW-DF2, so their agreement shows little, and RPBE has no dispersion, so it binds large fragments too weakly. A star marks what is adsorbed. Each fragment is alone in its cell on a clean face, where a film that grows is crowded and rough. Energies are electronic, with no zero-point energy unless they say so. Against 15 barriers of small molecules on Ru, Rh, Ir and NiAl, derived from measurements (three are those of functionals that match molecular beams, one of them RPBE), the mean absolute error was 0.41 eV (46% of the mean size) in rev-vdW-DF2, 0.50 (55%) in r²SCAN+rVV10, 0.35 (39%) in optB88-vdW and 0.16 (18%) in RPBE. On average rev-vdW-DF2 put the 7 from the gas 0.56 eV (77%) too low, the 5 splittings on the surface 0.29 eV (31%) too low and the 3 recombinations 0.28 eV (22%) too high. In rev-vdW-DF2, 29 differences between them of over 0.2 eV (0.87 on average) were 58% off, and 86% had the right sign. So rev-vdW-DF2 missed our pass mark (0.2 eV and 25%, with differences under 50% off and 85% right in sign). RPBE met it. Trends between faces are barely tested. No measured case had a halogen, a precursor or a large ligand, or was on Mo or a silicide."], "members": [{"member": "Cu(111)", "rev-vdW-DF2": 0.85, "r²SCAN+rVV10": 0.97, "optB88-vdW": 0.89, "RPBE": 0.84}, {"member": "Mo(111)", "rev-vdW-DF2": 0.63, "r²SCAN+rVV10": 0.71, "optB88-vdW": 0.75, "RPBE": 0.64}, {"member": "Rh(100)", "rev-vdW-DF2": 0.9, "r²SCAN+rVV10": 0.98, "optB88-vdW": 0.93, "RPBE": 0.89}], "agreement": {"margin": 0.05, "all methods but RPBE": {"on_each_member's_sign": {"agree": 3, "disagree": 0}, "on_each_pair's_order": {"agree": 2, "disagree": 0, "too_close_to_tell": 1}}, "all methods": {"on_each_member's_sign": {"agree": 3, "disagree": 0}, "on_each_pair's_order": {"agree": 2, "disagree": 0, "too_close_to_tell": 1}}, "r²SCAN+rVV10 against rev-vdW-DF2": {"on_each_member's_sign": {"agree": 3, "disagree": 0}, "on_each_pair's_order": {"agree": 2, "disagree": 0, "too_close_to_tell": 1}, "mean_difference": 0.0933, "mean_absolute_difference_as_percent_of_the_mean_size": 11.8, "mean_absolute_difference_in_changes_between_members_as_percent_of_their_mean_size": 14.8}, "optB88-vdW against rev-vdW-DF2": {"on_each_member's_sign": {"agree": 3, "disagree": 0}, "on_each_pair's_order": {"agree": 2, "disagree": 0, "too_close_to_tell": 1}, "mean_difference": 0.0633, "mean_absolute_difference_as_percent_of_the_mean_size": 8.0, "mean_absolute_difference_in_changes_between_members_as_percent_of_their_mean_size": 33.3}, "RPBE against rev-vdW-DF2": {"on_each_member's_sign": {"agree": 3, "disagree": 0}, "on_each_pair's_order": {"agree": 2, "disagree": 0, "too_close_to_tell": 1}, "mean_difference": -0.00333, "mean_absolute_difference_as_percent_of_the_mean_size": 1.3, "mean_absolute_difference_in_changes_between_members_as_percent_of_their_mean_size": 7.4}}}]}